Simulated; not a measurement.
{"material": "amorphous Ta₂Zr₂O₉ on 4H-SiC", "family": "amorphous insulators on GaN and silicon carbide", "design": {"channel": "4H-SiC", "host": "Zr", "guest": "Ta", "share": 0.5, "nitrogen": 0}, "what": "one periodic stack of amorphous Ta₂Zr₂O₉ and 4H-SiC(0001), with two interfaces", "formula": "Ta14Zr14C120H24O75Si120", "method": "Quenched from the melt with the learned potential PET-MAD, and partly relaxed in r²SCAN with the channel's inner planes held. The barriers use this stack's line-up, HSE06 edges for the channel, and dielectric-dependent PBE0 edges for the vibrating glass. The channel is two mirrored halves, whose backs are capped with hydrogen and face each other across a gap.", "check_against_measurements": {"summary": "Barriers for holes were compared with 18 photoemission values from three groups, mostly of simple oxides on GaN. A change of insulator within one group's values was 0.63 eV off, against 1.03 eV for predicting no change, but among the metal oxides alone it was hardly better than predicting no change. Barriers for electrons failed the same check (1.6 eV off, no better than no change), and oxynitrides, the interface's own dipole and the other properties are unchecked.", "properties": {"barrier for holes": {"bar": "missed, with an error in a change of 0.63 eV, where 0.5 was allowed and predicting no change gives 1.03", "least_change_taken_as_resolved": "0.65 eV"}}, "failed": {"barrier for electrons": "an error in a change of 1.63 eV, against a bar of 0.50 and 1.60 for predicting no change"}}, "known_limit": "Against 12 measured cases on GaN and SiC, ten of this method's conduction edges were within about 0.8 eV, as often high as low. MgO's was about 3 eV too low, and that of an oxide of Al and Ti 1.5 eV too high. So a change in the barrier for electrons between insulators was no better than predicting none.", "caveats": ["By our own rule, a cell is partly crystallised if its cations' strongest Bragg peak is over half a perfect crystal's. Glassy ones have 0.15 to 0.4 of it, and some lie between.", "The hybrid's gaps of these glasses can miss those of real films by about 2 eV either way. Silica's is 9.9 eV against a measured 8.9 (Afanas'ev and Stesmans, 2000), and MgO's barriers on GaN are 2.3 eV for holes and 0.1 for electrons, against a measured 1.2 and 2.8 (Supardan and colleagues, 2019)."], "quench_ps": 13.8, "partly_crystallised": false, "strongest_bragg_peak_of_the_cations": 0.274, "barriers_ev": {"electrons": -0.227, "holes": 2.644}, "r2scan_gap_at_one_k_point_ev": 1.93, "largest_force_left_ev_angstrom": 0.383, "structure_from_learned_potential": {"lattice_angstrom": [[9.228, 5.328, 0.0], [-9.228, 5.328, 0.0], [0.0, 0.0, 44.672]], "sites_fractional": [["Si", 0.0077, 0.5096, 0.615], ["Si", 0.1664, 0.8406, 0.6141], ["Si", 0.999, 0.0079, 0.6136], ["Si", 0.1679, 0.3387, 0.6128], ["Si", 0.336, 0.6719, 0.6127], ["Si", 0.3297, 0.1686, 0.6127], ["Si", 0.497, 0.4989, 0.6113], ["Si", 0.6674, 0.8377, 0.6129], ["Si", 0.5035, 0.0159, 0.6165], ["Si", 0.6729, 0.3407, 0.6139], ["Si", 0.8307, 0.6715, 0.6131], ["Si", 0.8357, 0.1722, 0.6142], ["C", 0.1697, 0.6747, 0.5996], ["C", 0.3335, 0.0043, 0.5998], ["C", 0.1653, 0.1715, 0.5986], ["C", 0.3329, 0.5036, 0.5982], ["C", 0.5018, 0.8428, 0.6011], ["C", 0.5012, 0.3334, 0.5991], ["C", 0.6637, 0.6685, 0.5987], ["C", 0.8333, 0.0051, 0.5993], ["C", 0.6713, 0.1735, 0.5998], ["C", 0.839, 0.5078, 0.6003], ["C", 0.9988, 0.8393, 0.5999], ["C", 0.0014, 0.3394, 0.6], ["Si", 0.1669, 0.6681, 0.5574], ["Si", 0.3336, 0.0005, 0.5576], ["Si", 0.1662, 0.1673, 0.5568], ["Si", 0.3329, 0.5003, 0.5566], ["Si", 0.5003, 0.8357, 0.5579], ["Si", 0.5002, 0.3327, 0.5571], ["Si", 0.6661, 0.6669, 0.5568], ["Si", 0.8334, 0.0011, 0.5572], ["Si", 0.6673, 0.1674, 0.5576], ["Si", 0.8347, 0.5013, 0.5576], ["Si", 0.9998, 0.8345, 0.5574], ["Si", 0.9999, 0.3344, 0.5575], ["C", 0.1667, 0.5, 0.5431], ["C", 0.3333, 0.8333, 0.5431], ["C", 0.1667, 1.0, 0.5431], ["C", 0.3333, 0.3333, 0.5431], ["C", 0.5, 0.6667, 0.5431], ["C", 0.5, 0.1667, 0.5431], ["C", 0.6667, 0.5, 0.5431], ["C", 0.8333, 0.8333, 0.5431], ["C", 0.6667, 1.0, 0.5431], ["C", 0.8333, 0.3333, 0.5431], ["C", 0.0, 0.6667, 0.5431], ["C", 0.0, 0.1667, 0.5431], ["Si", 0.1667, 0.5, 0.5007], ["Si", 0.3333, 0.8333, 0.5007], ["Si", 0.1667, 1.0, 0.5007], ["Si", 0.3333, 0.3333, 0.5007], ["Si", 0.5, 0.6667, 0.5007], ["Si", 0.5, 0.1667, 0.5007], ["Si", 0.6667, 0.5, 0.5007], ["Si", 0.8333, 0.8333, 0.5007], ["Si", 0.6667, 1.0, 0.5007], ["Si", 0.8333, 0.3333, 0.5007], ["Si", 0.0, 0.6667, 0.5007], ["Si", 0.0, 0.1667, 0.5007], ["C", 0.1667, 0.6667, 0.4866], ["C", 0.3333, 0.0, 0.4866], ["C", 0.1667, 0.1667, 0.4866], ["C", 0.3333, 0.5, 0.4866], ["C", 0.5, 0.8333, 0.4866], ["C", 0.5, 0.3333, 0.4866], ["C", 0.6667, 0.6667, 0.4866], ["C", 0.8333, 0.0, 0.4866], ["C", 0.6667, 0.1667, 0.4866], ["C", 0.8333, 0.5, 0.4866], ["C", 0.0, 0.8333, 0.4866], ["C", 0.0, 0.3333, 0.4866], ["Si", 0.1667, 0.6667, 0.4444], ["Si", 0.3333, 0.0, 0.4444], ["Si", 0.1667, 0.1667, 0.4444], ["Si", 0.3333, 0.5, 0.4444], ["Si", 0.5, 0.8333, 0.4444], ["Si", 0.5, 0.3333, 0.4444], ["Si", 0.6667, 0.6667, 0.4444], ["Si", 0.8333, 0.0, 0.4444], ["Si", 0.6667, 0.1667, 0.4444], ["Si", 0.8333, 0.5, 0.4444], ["Si", 0.0, 0.8333, 0.4444], ["Si", 0.0, 0.3333, 0.4444], ["C", 1.0, 0.5, 0.4304], ["C", 0.1667, 0.8333, 0.4304], ["C", 0.0, 0.0, 0.4304], ["C", 0.1667, 0.3333, 0.4304], ["C", 0.3333, 0.6667, 0.4304], ["C", 0.3333, 0.1667, 0.4304], ["C", 0.5, 0.5, 0.4304], ["C", 0.6667, 0.8333, 0.4304], ["C", 0.5, 1.0, 0.4304], ["C", 0.6667, 0.3333, 0.4304], ["C", 0.8333, 0.6667, 0.4304], ["C", 0.8333, 0.1667, 0.4304], ["Si", 1.0, 0.5, 0.388], ["Si", 0.1667, 0.8333, 0.388], ["Si", 0.0, 0.0, 0.388], ["Si", 0.1667, 0.3333, 0.388], ["Si", 0.3333, 0.6667, 0.388], ["Si", 0.3333, 0.1667, 0.388], ["Si", 0.5, 0.5, 0.388], ["Si", 0.6667, 0.8333, 0.388], ["Si", 0.5, 1.0, 0.388], ["Si", 0.6667, 0.3333, 0.388], ["Si", 0.8333, 0.6667, 0.388], ["Si", 0.8333, 0.1667, 0.388], ["C", 0.1667, 0.6667, 0.3739], ["C", 0.3333, 0.0, 0.3739], ["C", 0.1667, 0.1667, 0.3739], ["C", 0.3333, 0.5, 0.3739], ["C", 0.5, 0.8333, 0.3739], ["C", 0.5, 0.3333, 0.3739], ["C", 0.6667, 0.6667, 0.3739], ["C", 0.8333, 0.0, 0.3739], ["C", 0.6667, 0.1667, 0.3739], ["C", 0.8333, 0.5, 0.3739], ["C", 0.0, 0.8333, 0.3739], ["C", 0.0, 0.3333, 0.3739], ["H", 0.1667, 0.6667, 0.3499], ["H", 0.3333, 0.0, 0.3499], ["H", 0.1667, 0.1667, 0.3499], ["H", 0.3333, 0.5, 0.3499], ["H", 0.5, 0.8333, 0.3499], ["H", 0.5, 0.3333, 0.3499], ["H", 0.6667, 0.6667, 0.3499], ["H", 0.8333, 0.0, 0.3499], ["H", 0.6667, 0.1667, 0.3499], ["H", 0.8333, 0.5, 0.3499], ["H", 0.0, 0.8333, 0.3499], ["H", 0.0, 0.3333, 0.3499], ["Si", 0.0017, 0.5032, 0.9995], ["Si", 0.1684, 0.8348, 0.9989], ["Si", 0.9993, 0.0017, 1.0], ["Si", 0.1693, 0.3372, 0.0005], ["Si", 0.3326, 0.6705, 0.9999], ["Si", 0.3328, 0.1658, 0.999], ["Si", 0.5003, 0.5078, 0.9978], ["Si", 0.6667, 0.839, 0.0002], ["Si", 0.5, 0.0035, 0.0009], ["Si", 0.6708, 0.3344, 0.9975], ["Si", 0.8316, 0.6673, 1.0], ["Si", 0.8339, 0.1681, 0.9995], ["C", 0.1662, 0.6689, 0.0139], ["C", 0.333, 0.0015, 0.0141], ["C", 0.168, 0.1682, 0.0141], ["C", 0.3345, 0.5041, 0.014], ["C", 0.4995, 0.8369, 0.0145], ["C", 0.5019, 0.3368, 0.0109], ["C", 0.6668, 0.6706, 0.0137], ["C", 0.8343, 0.0029, 0.014], ["C", 0.6678, 0.1693, 0.0138], ["C", 0.833, 0.5002, 0.0137], ["C", 0.0008, 0.8346, 0.013], ["C", 0.0004, 0.3353, 0.0133], ["Si", 0.1665, 0.667, 0.0561], ["Si", 0.333, 0.0001, 0.0563], ["Si", 0.1672, 0.1669, 0.0562], ["Si", 0.3338, 0.5008, 0.0561], ["Si", 0.4998, 0.8339, 0.0564], ["Si", 0.5006, 0.3343, 0.055], ["Si", 0.6664, 0.6671, 0.056], ["Si", 0.8335, 0.0005, 0.0563], ["Si", 0.667, 0.1675, 0.0561], ["Si", 0.8329, 0.4996, 0.0559], ["Si", 0.0003, 0.8334, 0.0558], ["Si", 0.9999, 0.3337, 0.056], ["C", 0.1667, 0.5, 0.0703], ["C", 0.3333, 0.8333, 0.0703], ["C", 0.1667, 1.0, 0.0703], ["C", 0.3333, 0.3333, 0.0703], ["C", 0.5, 0.6667, 0.0703], ["C", 0.5, 0.1667, 0.0703], ["C", 0.6667, 0.5, 0.0703], ["C", 0.8333, 0.8333, 0.0703], ["C", 0.6667, 1.0, 0.0703], ["C", 0.8333, 0.3333, 0.0703], ["C", 0.0, 0.6667, 0.0703], ["C", 0.0, 0.1667, 0.0703], ["Si", 0.1667, 0.5, 0.1127], ["Si", 0.3333, 0.8333, 0.1127], ["Si", 0.1667, 1.0, 0.1127], ["Si", 0.3333, 0.3333, 0.1127], ["Si", 0.5, 0.6667, 0.1127], ["Si", 0.5, 0.1667, 0.1127], ["Si", 0.6667, 0.5, 0.1127], ["Si", 0.8333, 0.8333, 0.1127], ["Si", 0.6667, 1.0, 0.1127], ["Si", 0.8333, 0.3333, 0.1127], ["Si", 0.0, 0.6667, 0.1127], ["Si", 0.0, 0.1667, 0.1127], ["C", 0.1667, 0.6667, 0.1268], ["C", 0.3333, 0.0, 0.1268], ["C", 0.1667, 0.1667, 0.1268], ["C", 0.3333, 0.5, 0.1268], ["C", 0.5, 0.8333, 0.1268], ["C", 0.5, 0.3333, 0.1268], ["C", 0.6667, 0.6667, 0.1268], ["C", 0.8333, 0.0, 0.1268], ["C", 0.6667, 0.1667, 0.1268], ["C", 0.8333, 0.5, 0.1268], ["C", 0.0, 0.8333, 0.1268], ["C", 0.0, 0.3333, 0.1268], ["Si", 0.1667, 0.6667, 0.1691], ["Si", 0.3333, 0.0, 0.1691], ["Si", 0.1667, 0.1667, 0.1691], ["Si", 0.3333, 0.5, 0.1691], ["Si", 0.5, 0.8333, 0.1691], ["Si", 0.5, 0.3333, 0.1691], ["Si", 0.6667, 0.6667, 0.1691], ["Si", 0.8333, 0.0, 0.1691], ["Si", 0.6667, 0.1667, 0.1691], ["Si", 0.8333, 0.5, 0.1691], ["Si", 0.0, 0.8333, 0.1691], ["Si", 0.0, 0.3333, 0.1691], ["C", 1.0, 0.5, 0.1831], ["C", 0.1667, 0.8333, 0.1831], ["C", 0.0, 0.0, 0.1831], ["C", 0.1667, 0.3333, 0.1831], ["C", 0.3333, 0.6667, 0.1831], ["C", 0.3333, 0.1667, 0.1831], ["C", 0.5, 0.5, 0.1831], ["C", 0.6667, 0.8333, 0.1831], ["C", 0.5, 1.0, 0.1831], ["C", 0.6667, 0.3333, 0.1831], ["C", 0.8333, 0.6667, 0.1831], ["C", 0.8333, 0.1667, 0.1831], ["Si", 1.0, 0.5, 0.2255], ["Si", 0.1667, 0.8333, 0.2255], ["Si", 0.0, 0.0, 0.2255], ["Si", 0.1667, 0.3333, 0.2255], ["Si", 0.3333, 0.6667, 0.2255], ["Si", 0.3333, 0.1667, 0.2255], ["Si", 0.5, 0.5, 0.2255], ["Si", 0.6667, 0.8333, 0.2255], ["Si", 0.5, 1.0, 0.2255], ["Si", 0.6667, 0.3333, 0.2255], ["Si", 0.8333, 0.6667, 0.2255], ["Si", 0.8333, 0.1667, 0.2255], ["C", 0.1667, 0.6667, 0.2396], ["C", 0.3333, 0.0, 0.2396], ["C", 0.1667, 0.1667, 0.2396], ["C", 0.3333, 0.5, 0.2396], ["C", 0.5, 0.8333, 0.2396], ["C", 0.5, 0.3333, 0.2396], ["C", 0.6667, 0.6667, 0.2396], ["C", 0.8333, 0.0, 0.2396], ["C", 0.6667, 0.1667, 0.2396], ["C", 0.8333, 0.5, 0.2396], ["C", 0.0, 0.8333, 0.2396], ["C", 0.0, 0.3333, 0.2396], ["H", 0.1667, 0.6667, 0.2635], ["H", 0.3333, 0.0, 0.2635], ["H", 0.1667, 0.1667, 0.2635], ["H", 0.3333, 0.5, 0.2635], ["H", 0.5, 0.8333, 0.2635], ["H", 0.5, 0.3333, 0.2635], ["H", 0.6667, 0.6667, 0.2635], ["H", 0.8333, 0.0, 0.2635], ["H", 0.6667, 0.1667, 0.2635], ["H", 0.8333, 0.5, 0.2635], ["H", 0.0, 0.8333, 0.2635], ["H", 0.0, 0.3333, 0.2635], ["O", 0.9513, 0.6875, 0.9042], ["Zr", 0.5992, 0.225, 0.6861], ["O", 0.3372, 0.6031, 0.896], ["O", 0.548, 0.7355, 0.8526], ["O", 0.1715, 0.34, 0.6501], ["O", 0.8519, 0.2617, 0.8418], ["Ta", 0.6565, 0.4072, 0.7625], ["Zr", 0.4628, 0.8624, 0.7246], ["O", 0.512, 0.0558, 0.6516], ["O", 0.3438, 0.3337, 0.911], ["O", 0.4735, 0.4713, 0.6473], ["O", 0.2574, 0.8612, 0.8838], ["O", 0.5388, 0.9899, 0.8418], ["O", 0.4863, 0.8943, 0.9131], ["O", 0.0367, 0.3658, 0.6979], ["O", 0.2415, 0.1057, 0.8516], ["O", 0.9232, 0.8481, 0.6979], ["Zr", 0.8576, 0.5254, 0.937], ["O", 0.9373, 0.9047, 0.8779], ["Ta", 0.5252, 0.6084, 0.7321], ["O", 0.1742, 0.3319, 0.964], ["Ta", 0.5953, 0.646, 0.8224], ["O", 0.2936, 0.7358, 0.8285], ["O", 0.9991, 0.0225, 0.6506], ["O", 0.385, 0.654, 0.748], ["O", 0.4999, 0.4299, 0.7489], ["O", 0.4995, 0.0178, 0.9635], ["Ta", 0.9338, 0.7566, 0.7993], ["O", 0.441, 0.6398, 0.7997], ["O", 0.656, 0.8464, 0.9638], ["O", 0.1571, 0.8548, 0.6505], ["O", 0.0029, 0.0118, 0.9633], ["Ta", 0.9165, 0.2565, 0.8837], ["O", 0.7015, 0.7335, 0.7492], ["O", 0.1566, 0.1785, 0.6948], ["O", 0.2521, 0.7126, 0.7031], ["O", 0.7675, 0.7965, 0.8036], ["Ta", 0.7389, 0.7488, 0.6799], ["O", 0.8507, 0.1735, 0.6513], ["O", 0.6898, 0.3302, 0.96], ["O", 0.0974, 0.747, 0.7814], ["Ta", 0.1932, 0.5527, 0.6798], ["Zr", 0.3257, 0.9571, 0.9305], ["O", 0.6222, 0.2453, 0.7857], ["Zr", 0.6461, 0.1799, 0.8263], ["Zr", 0.1267, 0.9713, 0.6812], ["O", 0.8153, 0.568, 0.782], ["Ta", 0.2107, 0.9407, 0.7636], ["O", 0.8268, 0.6543, 0.9635], ["O", 0.8957, 0.1438, 0.7858], ["O", 0.6803, 0.8347, 0.6492], ["O", 0.6227, 0.5686, 0.6975], ["Zr", 0.6697, 0.1261, 0.9332], ["O", 0.3187, 0.1475, 0.9617], ["O", 0.3208, 0.1074, 0.7859], ["Ta", 0.2928, 0.6821, 0.7893], ["O", 0.3398, 0.6806, 0.9635], ["O", 0.1082, 0.3739, 0.8554], ["O", 0.6582, 0.7253, 0.907], ["O", 0.8196, 0.1595, 0.9627], ["O", 0.7721, 0.0811, 0.8954], ["O", 0.8468, 0.346, 0.9078], ["O", 0.0134, 0.923, 0.773], ["O", 0.4015, 0.4152, 0.8562], ["O", 0.4452, 0.2667, 0.6976], ["O", 0.0789, 0.2586, 0.9042], ["O", 0.686, 0.3506, 0.65], ["O", 0.0368, 0.8102, 0.8351], ["Ta", 0.3464, 0.3399, 0.6767], ["O", 0.0001, 0.5105, 0.9628], ["O", 0.5422, 0.4547, 0.8052], ["O", 0.5562, 0.0581, 0.7108], ["O", 0.6218, 0.9381, 0.7581], ["O", 0.215, 0.9671, 0.7228], ["Zr", 0.0391, 0.3108, 0.8089], ["O", 0.1885, 0.0259, 0.9109], ["Zr", 0.4242, 0.8182, 0.8683], ["O", 0.331, 0.6545, 0.6489], ["O", 0.3311, 0.4883, 0.6983], ["O", 0.5008, 0.5355, 0.9616], ["O", 0.0408, 0.525, 0.6512], ["O", 0.3456, 0.8654, 0.7647], ["O", 0.5803, 0.78, 0.7034], ["Zr", 0.3669, 0.2637, 0.818], ["O", 0.2031, 0.2829, 0.8052], ["O", 0.8118, 0.6777, 0.6493], ["O", 0.8694, 0.0668, 0.7149], ["O", 0.6846, 0.4868, 0.9036], ["Zr", 0.1578, 0.169, 0.94], ["O", 0.5073, 0.1572, 0.911], ["O", 0.7078, 0.3648, 0.7268], ["O", 0.1865, 0.8421, 0.9621], ["Ta", 0.1301, 0.9338, 0.8715], ["Zr", 0.5093, 0.321, 0.89], ["Zr", 0.5033, 0.6988, 0.9381], ["O", 0.1223, 0.5, 0.7877], ["Ta", 0.9793, 0.1829, 0.6832], ["O", 0.7367, 0.6248, 0.8486], ["O", 0.5449, 0.2647, 0.8475], ["Ta", 0.7969, 0.7061, 0.8872], ["O", 0.3041, 0.1656, 0.6491], ["Zr", 0.8087, 0.9672, 0.7577], ["Ta", 0.2657, 0.416, 0.8833]]}, "structure_after_r2scan": {"lattice_angstrom": [[9.228, 5.328, 0.0], [-9.228, 5.328, 0.0], [0.0, 0.0, 44.672]], "sites_fractional": [["Si", 0.0062, 0.5051, 0.615], ["Si", 0.1656, 0.8366, 0.6141], ["Si", 0.9978, 0.0039, 0.6132], ["Si", 0.1673, 0.3353, 0.6124], ["Si", 0.3356, 0.6682, 0.6129], ["Si", 0.3285, 0.1643, 0.6125], ["Si", 0.4963, 0.4955, 0.6116], ["Si", 0.6662, 0.8335, 0.613], ["Si", 0.5032, 0.009, 0.6159], ["Si", 0.6687, 0.3351, 0.6144], ["Si", 0.8305, 0.6674, 0.613], ["Si", 0.8341, 0.1689, 0.6135], ["C", 0.1689, 0.6712, 0.6], ["C", 0.3332, 0.0005, 0.6], ["C", 0.1646, 0.1681, 0.5986], ["C", 0.3328, 0.5008, 0.5985], ["C", 0.501, 0.8381, 0.6009], ["C", 0.4994, 0.3304, 0.5992], ["C", 0.6634, 0.665, 0.599], ["C", 0.8319, 0.0015, 0.5994], ["C", 0.6694, 0.1699, 0.5997], ["C", 0.8367, 0.5028, 0.6008], ["C", 0.9982, 0.8357, 0.6], ["C", 0.0008, 0.3361, 0.5999], ["Si", 0.1669, 0.6676, 0.5575], ["Si", 0.3336, 0.9998, 0.5575], ["Si", 0.1661, 0.1668, 0.5567], ["Si", 0.333, 0.4999, 0.5566], ["Si", 0.5001, 0.8347, 0.5578], ["Si", 0.4999, 0.3322, 0.5571], ["Si", 0.6659, 0.6662, 0.5569], ["Si", 0.833, 0.0003, 0.5571], ["Si", 0.6671, 0.167, 0.5575], ["Si", 0.8343, 0.5002, 0.5578], ["Si", 0.9997, 0.8338, 0.5574], ["Si", 0.9999, 0.3339, 0.5573], ["C", 0.1667, 0.5, 0.5431], ["C", 0.3333, 0.8333, 0.5431], ["C", 0.1667, 1.0, 0.5431], ["C", 0.3333, 0.3333, 0.5431], ["C", 0.5, 0.6667, 0.5431], ["C", 0.5, 0.1667, 0.5431], ["C", 0.6667, 0.5, 0.5431], ["C", 0.8333, 0.8333, 0.5431], ["C", 0.6667, 1.0, 0.5431], ["C", 0.8333, 0.3333, 0.5431], ["C", 0.0, 0.6667, 0.5431], ["C", 0.0, 0.1667, 0.5431], ["Si", 0.1667, 0.5, 0.5007], ["Si", 0.3333, 0.8333, 0.5007], ["Si", 0.1667, 1.0, 0.5007], ["Si", 0.3333, 0.3333, 0.5007], ["Si", 0.5, 0.6667, 0.5007], ["Si", 0.5, 0.1667, 0.5007], ["Si", 0.6667, 0.5, 0.5007], ["Si", 0.8333, 0.8333, 0.5007], ["Si", 0.6667, 1.0, 0.5007], ["Si", 0.8333, 0.3333, 0.5007], ["Si", 0.0, 0.6667, 0.5007], ["Si", 0.0, 0.1667, 0.5007], ["C", 0.1667, 0.6667, 0.4866], ["C", 0.3333, 0.0, 0.4866], ["C", 0.1667, 0.1667, 0.4866], ["C", 0.3333, 0.5, 0.4866], ["C", 0.5, 0.8333, 0.4866], ["C", 0.5, 0.3333, 0.4866], ["C", 0.6667, 0.6667, 0.4866], ["C", 0.8333, 0.0, 0.4866], ["C", 0.6667, 0.1667, 0.4866], ["C", 0.8333, 0.5, 0.4866], ["C", 0.0, 0.8333, 0.4866], ["C", 0.0, 0.3333, 0.4866], ["Si", 0.1667, 0.6667, 0.4444], ["Si", 0.3333, 0.0, 0.4444], ["Si", 0.1667, 0.1667, 0.4444], ["Si", 0.3333, 0.5, 0.4444], ["Si", 0.5, 0.8333, 0.4444], ["Si", 0.5, 0.3333, 0.4444], ["Si", 0.6667, 0.6667, 0.4444], ["Si", 0.8333, 0.0, 0.4444], ["Si", 0.6667, 0.1667, 0.4444], ["Si", 0.8333, 0.5, 0.4444], ["Si", 0.0, 0.8333, 0.4444], ["Si", 0.0, 0.3333, 0.4444], ["C", 1.0, 0.5, 0.4304], ["C", 0.1667, 0.8333, 0.4304], ["C", 0.0, 0.0, 0.4304], ["C", 0.1667, 0.3333, 0.4304], ["C", 0.3333, 0.6667, 0.4304], ["C", 0.3333, 0.1667, 0.4304], ["C", 0.5, 0.5, 0.4304], ["C", 0.6667, 0.8333, 0.4304], ["C", 0.5, 1.0, 0.4304], ["C", 0.6667, 0.3333, 0.4304], ["C", 0.8333, 0.6667, 0.4304], ["C", 0.8333, 0.1667, 0.4304], ["Si", 1.0, 0.5, 0.388], ["Si", 0.1667, 0.8333, 0.388], ["Si", 0.0, 0.0, 0.388], ["Si", 0.1667, 0.3333, 0.388], ["Si", 0.3333, 0.6667, 0.388], ["Si", 0.3333, 0.1667, 0.388], ["Si", 0.5, 0.5, 0.388], ["Si", 0.6667, 0.8333, 0.388], ["Si", 0.5, 1.0, 0.388], ["Si", 0.6667, 0.3333, 0.388], ["Si", 0.8333, 0.6667, 0.388], ["Si", 0.8333, 0.1667, 0.388], ["C", 0.1667, 0.6667, 0.3739], ["C", 0.3333, 0.0, 0.3739], ["C", 0.1667, 0.1667, 0.3739], ["C", 0.3333, 0.5, 0.3739], ["C", 0.5, 0.8333, 0.3739], ["C", 0.5, 0.3333, 0.3739], ["C", 0.6667, 0.6667, 0.3739], ["C", 0.8333, 0.0, 0.3739], ["C", 0.6667, 0.1667, 0.3739], ["C", 0.8333, 0.5, 0.3739], ["C", 0.0, 0.8333, 0.3739], ["C", 0.0, 0.3333, 0.3739], ["H", 0.1667, 0.6667, 0.3499], ["H", 0.3333, 0.0, 0.3499], ["H", 0.1667, 0.1667, 0.3499], ["H", 0.3333, 0.5, 0.3499], ["H", 0.5, 0.8333, 0.3499], ["H", 0.5, 0.3333, 0.3499], ["H", 0.6667, 0.6667, 0.3499], ["H", 0.8333, 0.0, 0.3499], ["H", 0.6667, 0.1667, 0.3499], ["H", 0.8333, 0.5, 0.3499], ["H", 0.0, 0.8333, 0.3499], ["H", 0.0, 0.3333, 0.3499], ["Si", 0.0024, 0.4995, 0.0003], ["Si", 0.1692, 0.8316, 0.9991], ["Si", 0.9987, 0.9973, 0.0004], ["Si", 0.1683, 0.331, 0.0], ["Si", 0.3313, 0.6656, 0.0006], ["Si", 0.3323, 0.1623, 0.9994], ["Si", 0.4993, 0.5029, 0.9984], ["Si", 0.6654, 0.8337, 0.0004], ["Si", 0.4993, 0.9988, 0.0009], ["Si", 0.6711, 0.3311, 0.9986], ["Si", 0.8326, 0.6644, 0.0004], ["Si", 0.8341, 0.1643, 0.0005], ["C", 0.1663, 0.6661, 0.0143], ["C", 0.3335, 0.9985, 0.0141], ["C", 0.1673, 0.1641, 0.0144], ["C", 0.3327, 0.4988, 0.014], ["C", 0.4989, 0.8331, 0.0146], ["C", 0.5018, 0.3333, 0.0111], ["C", 0.6669, 0.6667, 0.0137], ["C", 0.8334, 0.9984, 0.0142], ["C", 0.6669, 0.1651, 0.0141], ["C", 0.8335, 0.4976, 0.0141], ["C", 0.0013, 0.8314, 0.0132], ["C", 0.0011, 0.3318, 0.0135], ["Si", 0.1665, 0.6667, 0.0564], ["Si", 0.333, 0.9995, 0.0563], ["Si", 0.1669, 0.1662, 0.0563], ["Si", 0.3332, 0.4997, 0.0561], ["Si", 0.4997, 0.8334, 0.0565], ["Si", 0.5004, 0.3336, 0.0552], ["Si", 0.6664, 0.6665, 0.056], ["Si", 0.8333, 0.9996, 0.0564], ["Si", 0.6666, 0.1665, 0.0563], ["Si", 0.833, 0.4991, 0.0562], ["Si", 0.0005, 0.8329, 0.056], ["Si", 0.0003, 0.333, 0.0561], ["C", 0.1667, 0.5, 0.0703], ["C", 0.3333, 0.8333, 0.0703], ["C", 0.1667, 1.0, 0.0703], ["C", 0.3333, 0.3333, 0.0703], ["C", 0.5, 0.6667, 0.0703], ["C", 0.5, 0.1667, 0.0703], ["C", 0.6667, 0.5, 0.0703], ["C", 0.8333, 0.8333, 0.0703], ["C", 0.6667, 1.0, 0.0703], ["C", 0.8333, 0.3333, 0.0703], ["C", 0.0, 0.6667, 0.0703], ["C", 0.0, 0.1667, 0.0703], ["Si", 0.1667, 0.5, 0.1127], ["Si", 0.3333, 0.8333, 0.1127], ["Si", 0.1667, 1.0, 0.1127], ["Si", 0.3333, 0.3333, 0.1127], ["Si", 0.5, 0.6667, 0.1127], ["Si", 0.5, 0.1667, 0.1127], ["Si", 0.6667, 0.5, 0.1127], ["Si", 0.8333, 0.8333, 0.1127], ["Si", 0.6667, 1.0, 0.1127], ["Si", 0.8333, 0.3333, 0.1127], ["Si", 0.0, 0.6667, 0.1127], ["Si", 0.0, 0.1667, 0.1127], ["C", 0.1667, 0.6667, 0.1268], ["C", 0.3333, 0.0, 0.1268], ["C", 0.1667, 0.1667, 0.1268], ["C", 0.3333, 0.5, 0.1268], ["C", 0.5, 0.8333, 0.1268], ["C", 0.5, 0.3333, 0.1268], ["C", 0.6667, 0.6667, 0.1268], ["C", 0.8333, 0.0, 0.1268], ["C", 0.6667, 0.1667, 0.1268], ["C", 0.8333, 0.5, 0.1268], ["C", 0.0, 0.8333, 0.1268], ["C", 0.0, 0.3333, 0.1268], ["Si", 0.1667, 0.6667, 0.1691], ["Si", 0.3333, 0.0, 0.1691], ["Si", 0.1667, 0.1667, 0.1691], ["Si", 0.3333, 0.5, 0.1691], ["Si", 0.5, 0.8333, 0.1691], ["Si", 0.5, 0.3333, 0.1691], ["Si", 0.6667, 0.6667, 0.1691], ["Si", 0.8333, 0.0, 0.1691], ["Si", 0.6667, 0.1667, 0.1691], ["Si", 0.8333, 0.5, 0.1691], ["Si", 0.0, 0.8333, 0.1691], ["Si", 0.0, 0.3333, 0.1691], ["C", 1.0, 0.5, 0.1831], ["C", 0.1667, 0.8333, 0.1831], ["C", 0.0, 0.0, 0.1831], ["C", 0.1667, 0.3333, 0.1831], ["C", 0.3333, 0.6667, 0.1831], ["C", 0.3333, 0.1667, 0.1831], ["C", 0.5, 0.5, 0.1831], ["C", 0.6667, 0.8333, 0.1831], ["C", 0.5, 1.0, 0.1831], ["C", 0.6667, 0.3333, 0.1831], ["C", 0.8333, 0.6667, 0.1831], ["C", 0.8333, 0.1667, 0.1831], ["Si", 1.0, 0.5, 0.2255], ["Si", 0.1667, 0.8333, 0.2255], ["Si", 0.0, 0.0, 0.2255], ["Si", 0.1667, 0.3333, 0.2255], ["Si", 0.3333, 0.6667, 0.2255], ["Si", 0.3333, 0.1667, 0.2255], ["Si", 0.5, 0.5, 0.2255], ["Si", 0.6667, 0.8333, 0.2255], ["Si", 0.5, 1.0, 0.2255], ["Si", 0.6667, 0.3333, 0.2255], ["Si", 0.8333, 0.6667, 0.2255], ["Si", 0.8333, 0.1667, 0.2255], ["C", 0.1667, 0.6667, 0.2396], ["C", 0.3333, 0.0, 0.2396], ["C", 0.1667, 0.1667, 0.2396], ["C", 0.3333, 0.5, 0.2396], ["C", 0.5, 0.8333, 0.2396], ["C", 0.5, 0.3333, 0.2396], ["C", 0.6667, 0.6667, 0.2396], ["C", 0.8333, 0.0, 0.2396], ["C", 0.6667, 0.1667, 0.2396], ["C", 0.8333, 0.5, 0.2396], ["C", 0.0, 0.8333, 0.2396], ["C", 0.0, 0.3333, 0.2396], ["H", 0.1667, 0.6667, 0.2635], ["H", 0.3333, 0.0, 0.2635], ["H", 0.1667, 0.1667, 0.2635], ["H", 0.3333, 0.5, 0.2635], ["H", 0.5, 0.8333, 0.2635], ["H", 0.5, 0.3333, 0.2635], ["H", 0.6667, 0.6667, 0.2635], ["H", 0.8333, 0.0, 0.2635], ["H", 0.6667, 0.1667, 0.2635], ["H", 0.8333, 0.5, 0.2635], ["H", 0.0, 0.8333, 0.2635], ["H", 0.0, 0.3333, 0.2635], ["O", 0.9438, 0.6759, 0.9025], ["Zr", 0.5909, 0.199, 0.6858], ["O", 0.3191, 0.566, 0.8974], ["O", 0.5152, 0.6752, 0.8534], ["O", 0.1718, 0.3361, 0.6502], ["O", 0.8348, 0.2229, 0.8418], ["Ta", 0.6362, 0.3542, 0.7636], ["Zr", 0.4492, 0.839, 0.7246], ["O", 0.5138, 0.0384, 0.6517], ["O", 0.3375, 0.3025, 0.9083], ["O", 0.4766, 0.4694, 0.6481], ["O", 0.2346, 0.8126, 0.885], ["O", 0.5317, 0.9443, 0.8435], ["O", 0.4636, 0.8563, 0.9123], ["O", 0.0372, 0.3563, 0.6978], ["O", 0.2084, 0.0315, 0.8492], ["O", 0.913, 0.8493, 0.6989], ["Zr", 0.8645, 0.524, 0.9379], ["O", 0.9061, 0.861, 0.8736], ["Ta", 0.5297, 0.592, 0.7334], ["O", 0.1713, 0.3156, 0.9636], ["Ta", 0.5463, 0.5628, 0.8247], ["O", 0.2806, 0.6968, 0.8274], ["O", 0.9972, 0.0179, 0.6506], ["O", 0.3855, 0.6334, 0.7495], ["O", 0.5051, 0.4149, 0.7491], ["O", 0.5001, 0.0097, 0.9631], ["Ta", 0.9141, 0.6964, 0.8002], ["O", 0.4046, 0.5716, 0.8009], ["O", 0.6504, 0.8348, 0.964], ["O", 0.1538, 0.8474, 0.6508], ["O", 0.0012, 0.002, 0.9637], ["Ta", 0.9082, 0.2381, 0.8836], ["O", 0.6945, 0.7212, 0.7542], ["O", 0.1554, 0.1702, 0.6948], ["O", 0.2405, 0.6871, 0.7048], ["O", 0.7343, 0.696, 0.8108], ["Ta", 0.736, 0.7393, 0.6792], ["O", 0.8484, 0.1714, 0.6508], ["O", 0.6948, 0.3255, 0.9612], ["O", 0.0867, 0.6966, 0.7827], ["Ta", 0.1904, 0.5386, 0.6789], ["Zr", 0.3239, 0.9328, 0.9287], ["O", 0.5984, 0.1886, 0.7863], ["Zr", 0.6262, 0.1332, 0.8271], ["Zr", 0.1229, 0.9632, 0.681], ["O", 0.8017, 0.5054, 0.7819], ["Ta", 0.1851, 0.8911, 0.7631], ["O", 0.8316, 0.6512, 0.9639], ["O", 0.8832, 0.1016, 0.7842], ["O", 0.6753, 0.8273, 0.6495], ["O", 0.6325, 0.5628, 0.6995], ["Zr", 0.6745, 0.1362, 0.9357], ["O", 0.3175, 0.1433, 0.9623], ["O", 0.2976, 0.0602, 0.7841], ["Ta", 0.272, 0.6387, 0.7882], ["O", 0.3352, 0.6727, 0.9643], ["O", 0.0952, 0.3483, 0.8548], ["O", 0.6494, 0.7081, 0.9077], ["O", 0.821, 0.1548, 0.9638], ["O", 0.7615, 0.0721, 0.8991], ["O", 0.8573, 0.3461, 0.907], ["O", 0.993, 0.8679, 0.7763], ["O", 0.3792, 0.3732, 0.8535], ["O", 0.4488, 0.2616, 0.6972], ["O", 0.0708, 0.2349, 0.9038], ["O", 0.6709, 0.3353, 0.6507], ["O", 0.9948, 0.7278, 0.838], ["Ta", 0.3476, 0.331, 0.6765], ["O", 0.0024, 0.5044, 0.9637], ["O", 0.5143, 0.3822, 0.8045], ["O", 0.4824, 0.0209, 0.7103], ["O", 0.6149, 0.9352, 0.7559], ["O", 0.1788, 0.9251, 0.7229], ["Zr", 0.0187, 0.2681, 0.8084], ["O", 0.1703, 0.9898, 0.9103], ["Zr", 0.4035, 0.7736, 0.8681], ["O", 0.3321, 0.651, 0.6493], ["O", 0.334, 0.4785, 0.6988], ["O", 0.4964, 0.5258, 0.9622], ["O", 0.0378, 0.5171, 0.6514], ["O", 0.3289, 0.8269, 0.7646], ["O", 0.5886, 0.7727, 0.7059], ["Zr", 0.3329, 0.1959, 0.8186], ["O", 0.1744, 0.2275, 0.8082], ["O", 0.8155, 0.6717, 0.6496], ["O", 0.8574, 0.066, 0.7118], ["O", 0.6789, 0.4683, 0.9106], ["Zr", 0.1568, 0.1517, 0.9399], ["O", 0.5012, 0.143, 0.9112], ["O", 0.6916, 0.3133, 0.728], ["O", 0.1886, 0.8359, 0.9622], ["Ta", 0.0967, 0.8745, 0.8739], ["Zr", 0.5162, 0.3133, 0.8883], ["Zr", 0.4954, 0.687, 0.9389], ["O", 0.105, 0.4539, 0.7866], ["Ta", 0.979, 0.1765, 0.6812], ["O", 0.6628, 0.5243, 0.8572], ["O", 0.5188, 0.2102, 0.8488], ["Ta", 0.7681, 0.6677, 0.8866], ["O", 0.3027, 0.1572, 0.6492], ["Zr", 0.7942, 0.9496, 0.7517], ["Ta", 0.2516, 0.3847, 0.8822]]}, "definitions": "The barrier for holes is the channel's valence edge less the insulator's, and that for electrons is the insulator's conduction edge less the channel's. By our own rule, the glass's valence edge passes over one filled level for every 20 anions, which in oxides usually puts it 0.2 to 0.7 eV under the highest, and with nitrogen can put it further. Its conduction edge passes over up to as many empty levels that are spread over fewer than ten atoms.", "run_times": ["r²SCAN and HSE06 on the channel's crystal (8 atoms): 8 s on 16 vCPUs (Intel Xeon).", "melt, quench and vibrations of the glass with PET-MAD, 6 runs (104 atoms): 978 to 2,252 s each on 4 vCPUs (AMD EPYC, Intel Xeon).", "r²SCAN relaxation of the glass in the DFT code, 6 runs (104 atoms): 138 to 628 s each on 16 vCPUs (AMD EPYC, Intel Xeon).", "levels of the glass in the DFT code, once with HSE06 and twice with dielectric-dependent PBE0, 6 runs (104 atoms): 210 to 450 s each on 16 vCPUs (AMD EPYC).", "melt and quench of the insulator on the channel with PET-MAD, 10 runs (271 atoms): 586 to 1,545 s each on 16 vCPUs (AMD EPYC, Intel Xeon).", "r²SCAN relaxation of the stack in the DFT code, 10 runs (367 atoms): 159 to 639 s each on 16 vCPUs (AMD EPYC, Intel Xeon)."]}